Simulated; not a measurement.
{"formula": "Nb9Pt4Ga", "space_group": "I4/mcm", "property": "electric field gradients and quadrupole couplings", "method": {"name": "r²SCAN", "program": "dft", "known_error": "These runs use's own PAW data, which differ from the ground state's."}, "notes": ["The gradients are for atoms at rest. Vzz is the tensor's principal value of largest size. A coupling is the size of eQVzz/h, for the isotope's tabulated quadrupole moment Q (Stone, IAEA, INDC(NDS)-0833, 2021). A site's number counts its element's sites in the structure's order.", "Spin–orbit coupling is left out, which can move the gradients at and beside Pt. In our tests it moved some heavy elements' by next to nothing, and Bi's in Bi₂Se₃ by over half."], "caution": "Some of these results are doubtful; see the notes after them.", "structure": {"cell": {"a": 13.507, "c": 5.211}, "sites": [["Nb", "4b", 0, 0.5, 0.25], ["Nb", "16k", 0.0686, 0.2913, 0], ["Nb", "16k", 0.0807, 0.8382, 0], ["Pt", "8e", 0.25, 0.25, 0.25], ["Pt", "8h", 0.126, 0.626, 0], ["Ga", "4a", 0, 0, 0.25]], "relaxed_in": "r²SCAN", "starting_structure": "a guess, made by putting other elements into another crystal's structure, and relaxing or resizing it with learned potentials"}, "values": {"sites": {"Nb1": {"Vzz_1e21_V_per_m2": 7.54, "asymmetry": 0.0, "isotope": "93Nb", "quadrupole_coupling_size_MHz": 58.4, "highest_NQR_line_MHz": 9.73}, "Nb2": {"Vzz_1e21_V_per_m2": 5.31, "asymmetry": 0.8, "isotope": "93Nb", "quadrupole_coupling_size_MHz": 41.1, "highest_NQR_line_MHz": 6.48}, "Nb3": {"Vzz_1e21_V_per_m2": 1.59, "asymmetry": 0.43, "isotope": "93Nb", "quadrupole_coupling_size_MHz": 12.3, "highest_NQR_line_MHz": 2.02}, "Pt1": {"Vzz_1e21_V_per_m2": 11.7, "asymmetry": 0.24, "Vzz_axis": "at right angles to c"}, "Pt2": {"Vzz_1e21_V_per_m2": 9.22, "asymmetry": 0.9, "Vzz_axis": "along c"}, "Ga": {"Vzz_1e21_V_per_m2": 6.66, "asymmetry": 0.0, "isotope": "69Ga", "quadrupole_coupling_size_MHz": 27.6, "highest_NQR_line_MHz": 13.8}}}, "ground_state": {"method": "r²SCAN", "program": "dft", "energy_above_hull_meV_per_atom": 14, "magnetic_order": "none"}, "notes_on_the_results": {"notes": ["By Löwdin's projections in the DFT code, Pt1's d orbitals hold 8.79 electrons, and dxy + dx²−y² − (dxz + dyz)/2 − dz² is −0.02, with z along the axis of Vzz; Pt2's d orbitals hold 8.75 electrons, and dxy + dx²−y² − (dxz + dyz)/2 − dz² is 0.00, with z along the axis of Vzz. These counts move charge from anions to cations, so they compare only between sites with like neighbours, and to about 0.03 electron. A positive imbalance makes Vzz more positive, but uneven p orbitals, which aren't counted, often outweigh it.", "The gradient at Pt1 and Pt2 is what is left of large parts that cancel.", "At Nb1, Nb2, Nb3 and Ga, a coarser mesh of k-points may change the gradient by up to a quarter, or by 0.04 × 10²¹ V/m² where it is small.", "We haven't compared a gradient at Pt1 and Pt2 with measurement, so the known error doesn't cover it.", "Where the asymmetry is near 1, Vzz's sign and axis say little."]}, "run_times": {"this_property": ["r²SCAN single point with electric field gradients (28 atoms, 320 k-points): 4.2 min on 4 vCPUs (Intel Xeon).", "r²SCAN single point with electric field gradients on a coarser k-mesh as a check (28 atoms, 135 k-points): 46 s on 4 vCPUs (Intel Xeon).", "r²SCAN single point (28 atoms, 180 k-points): 39 s on 16 vCPUs (Intel Xeon).", "Together these used 30 vCPU-minutes."]}}